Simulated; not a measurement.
{"fragment": "SiHCl2", "formula": "SiHCl2", "face": "Rh(211)", "about": "Part of a network of reactions for the thermal atomic layer deposition of Rh on itself. The slab was cut from the crystal at rev-vdW-DF2's lattice (a = 3.811 Å), and is 8.4 Å thick, with its lowest 50% of atoms held. It has (111) terraces three atoms wide, between (100) steps. In rev-vdW-DF2's tests of this slab with Cl, CO and an adatom, a finer k-mesh than the energies' moved an energy of adsorption by up to 0.02 eV (1.3%), a wider cell (where the site was the same) by 0.006 eV (0.4%), and more held layers by 0.03 eV (1.7%), where the percentages are of those energies' mean size. The clean slab has no moment in rev-vdW-DF2, but r²SCAN+rVV10 has a magnetic state that is 2 meV an atom lower, which isn't used.", "method": "Plane-wave PAW DFT. rev-vdW-DF2 made the structures and vibrations, from starts that learned potentials proposed, and r²SCAN+rVV10, optB88-vdW and RPBE are single points on those structures. optB88-vdW is close kin to rev-vdW-DF2, so their agreement shows little, and RPBE has no dispersion, so it binds large fragments too weakly. A star marks what is adsorbed. Each fragment is alone in its cell on a clean face, where a film that grows is crowded and rough. Energies are electronic, with no zero-point energy unless they say so. The slab is Rh72, with its lowest 36 atoms held, in a cell of 1.07 nm² by 25 Å, with a dipole correction. Its k-mesh is 2×2 shifted for structures and 3×3 for energies, which are extrapolated from a Gaussian smearing of 0.2 eV. Each energy had a search for lower electronic states. rev-vdW-DF2's also tested for a magnet, and the other methods have spin only where it found one. Free molecules and solids were relaxed in rev-vdW-DF2 too, in cells and meshes of their own, and each method has one cutoff for them and the slab. Atoms count as bonded within 1.22 times the sum of their covalent radii plus 0.1 Å, and hollows of different stacking aren't told apart. Wavenumbers are with the slab held still, so by the reduced mass the stretch of a bond to one of its atoms is too low, by up to about half where that atom is much the lighter.", "search": "The learned potential PET-MAD relaxed 112 starts, which were made by docking it at random sites. It then tried 64 changes to the lowest. Another learned potential relaxed 144 more starts. DFT relaxed 5 of the proposed structures.", "known_errors": ["Against 9 binding energies of H, O and small molecules on Ru, Rh and Ir, derived from measurements, the mean absolute error was 0.33 eV (29% of the mean size) in rev-vdW-DF2, 0.49 (43%) in r²SCAN+rVV10, 0.33 (29%) in optB88-vdW and 0.29 (25%) in RPBE. In rev-vdW-DF2, all of them were too strong. RPBE's error is mostly that of NH₃ and two alkanes, which it binds too weakly or not at all. In rev-vdW-DF2, 7 differences between them of over 0.2 eV (0.61 on average) were 25% off, and 100% had the right sign. So rev-vdW-DF2 missed our pass mark (0.2 eV and 25%, with differences under 50% off and 85% right in sign). Trends between faces are barely tested. No measured case had a halogen, a precursor or a large ligand, or was on Mo or a compound.", "A random 75 early fragments were searched again, about three times as hard and from another seed. In rev-vdW-DF2 that found a state over 0.1 eV lower (3% of a mean formation energy) in 6 of them, by at most 0.8 eV. The larger ones among them had had about 50 to 65 starts on PET-MAD, where later ones have 112."], "first_starts_that_became_something_else_on_PET-MAD": {"SiCl* + Cl* + H*": 50, "SiCl2* + H*": 42, "SiH* + 2 Cl*": 9, "SiHCl* + Cl*": 6, "others": 3}, "formation_energy_eV": {"reaction": "2 HCl(g) + SiH4(g) → SiHCl2* + 2.5 H2(g)", "rev-vdW-DF2": -3.66, "r²SCAN+rVV10": -4.06, "optB88-vdW": -3.62, "RPBE": -2.58, "range": "1.48 eV, 43% of their mean size (0.44 eV without RPBE)", "signs": "agree"}, "in_rev-vdW-DF2": {"bonded": "Cl to 1 Rh (×2); Si to 3 Rh", "bonds_to_the_slab_Å": {"Cl1–Rh(s)": [2.42], "Si2–Rh(s)": [2.39, 2.42, 2.42], "Cl4–Rh(s)": [2.42]}, "own_bonds_Å": {"Cl1–Si2": 2.28, "Si2–H3": 1.49, "Si2–Cl4": 2.28}, "bader_charge_e": 0.14, "bader_charges_e": {"Cl1": -0.57, "Si2": 1.87, "H3": -0.59, "Cl4": -0.57}, "work_function_eV": {"clean": 5.15, "with_it": 5.24}, "d_band_centre_of_the_bonded_atoms_when_clean_eV": -1.69, "largest_move_of_a_slab_atom_Å": 0.12, "wavenumbers_cm-1": "36 46 58 133 173 182 290 319 327 675 676 2140", "poses_and_their_eV_above_it_on_the_structures_mesh": [["Cl to 1 Rh (×2); Si to 3 Rh", 0.0], ["Cl to 2 Rh; Si to 2 Rh; Cl to 1 Rh", 0.17]], "structure_Å": "Cl1 0.00 0.00 2.48; Si2 0.54 -2.00 1.53; H3 -0.17 -2.85 2.52; Cl4 2.60 -2.15 2.48; Rh(s) 0.26 -0.09 0.08; Rh(s) -0.06 -2.74 -0.66; Rh(s) 2.47 -1.89 0.08"}, "doubts": ["Some of these results are doubtful; see the notes after them."], "notes_on_the_results": {"doubts": ["In DFT 3 of its 5 starts didn't stay whole, and the lowest of those became SiCl2* + H*, so this minimum may be a high and short-lived one, whose energy is no guide to how strongly the face binds it."]}, "run_times": ["a search for a fragment's poses with the learned potential PET-MAD (76 atoms): 862 s on 16 vCPUs (AMD EPYC).", "relaxations with a learned potential, and not DFT (76 atoms): 34 s on one shared H100.", "rev-vdW-DF2 relaxation of a slab, 6 runs (72 to 76 atoms): 34 to 624 s each on 16 vCPUs (AMD EPYC, Intel Xeon).", "rev-vdW-DF2 single point on a slab, with a search for lower electronic states, 3 runs (72 to 76 atoms): 25 to 464 s each on 16 vCPUs (AMD EPYC, Intel Xeon).", "r²SCAN+rVV10 single point on a slab, with a search for lower electronic states, 2 runs (72 to 76 atoms): 122 to 160 s each on 16 vCPUs (AMD EPYC).", "optB88-vdW single point on a slab, with a search for lower electronic states, 2 runs (72 to 76 atoms): 38 to 46 s each on 16 vCPUs (AMD EPYC).", "RPBE single point on a slab, with a search for lower electronic states, 2 runs (72 to 76 atoms): 29 to 38 s each on 16 vCPUs (AMD EPYC).", "rev-vdW-DF2 force constants of an adsorbate by finite differences in the DFT code (76 atoms): 348 s on 16 vCPUs (AMD EPYC)."]}